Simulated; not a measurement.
{"formula": "C3H4N6O2", "space_group": "P2_1/c", "property": "spin–orbit splittings at the band edges", "method": {"name": "r²SCAN with spin–orbit coupling", "program": "dft", "known_error": "In our tests on 11 semiconductors with no atom heavier than tellurium, r²SCAN's split-off energies were typically 5% under the measured ones (in Carrier and Wei, arXiv:cond-mat/0403409), while its gaps are usually too narrow, and its spin splittings have had only one test against measurement (Sakano et al., arXiv:1205.3005)."}, "notes": ["The bands, and so the gap, were made self-consistent with spin–orbit coupling, with no atom moved.", "The crystal has an inversion, which with time reversal keeps every level twofold, so no band's spins are split.", "Coordinates of k are in the reciprocal axes of the conventional cell.", "The remaining notes are on the crystal's structure and ground state.", "In a crystal of molecules, the gap in r²SCAN+rVV10 was typically 35 to 45% narrower than by G₀W₀ in our tests."], "structure": {"cell": {"a": 6.085, "b": 8.734, "c": 10.895, "beta": 98.51}, "sites": [["C", "4e", 0.0111, 0.1671, 0.4254], ["C", "4e", 0.3103, 0.6826, 0.5754], ["C", "4e", 0.3586, 0.687, 0.1728], ["H", "4e", 0.3182, 0.5697, 0.6177], ["H", "4e", 0.4193, 0.6881, 0.5048], ["H", "4e", 0.4193, 0.7299, 0.2652], ["H", "4e", 0.4757, 0.6036, 0.1453], ["O", "4e", 0.076, 0.575, 0.7857], ["O", "4e", 0.2606, 0.0514, 0.8169], ["N", "4e", 0.0818, 0.717, 0.5217], ["N", "4e", 0.0662, 0.1611, 0.0695], ["N", "4e", 0.1061, 0.013, 0.7376], ["N", "4e", 0.1393, 0.6126, 0.1705], ["N", "4e", 0.2154, 0.1441, 0.4809], ["N", "4e", 0.2428, 0.2555, 0.5704]], "relaxed_in": "r²SCAN+rVV10", "starting_structure": "a measured one from the Crystallography Open Database"}, "values": {"r²SCAN_gap_without_the_coupling_eV": 3.6, "r²SCAN_gap_with_the_coupling_eV": 3.6, "valence_top_at": "near k = (0, 0.42, 0)", "conduction_bottom_at": "Γ", "valence_spin_splitting_meV": 0, "valence_spin_splitting_coefficient_α_eV_Å": 0, "conduction_spin_splitting_meV": 0, "conduction_spin_splitting_coefficient_α_eV_Å": 0}, "ground_state": {"method": "r²SCAN+rVV10", "program": "dft", "energy_above_hull_meV_per_atom": 554, "magnetic_order": "none"}, "notes_on_the_results": {"notes": ["Without the coupling, neither edge is a threefold level that lies clear of the other bands, so no split-off energy is given.", "The remaining notes are on the crystal's structure and ground state.", "Its volume ends 7% smaller and its cell's c ends 6% shorter than in the measured structure from which it began. The calculation leaves out thermal and zero-point expansion."]}, "run_times": {"this_property": ["r²SCAN single point, 2 runs (60 atoms): 14 s (24 k-points) and 48 s (72 k-points) on 16 vCPUs (Intel Xeon).", "r²SCAN single point with band energies, 3 runs (60 atoms, 24 k-points): from 9 s (bands at 9 k-points) to 57 s (bands at 69 k-points) on 16 vCPUs, summing to 81 s.", "r²SCAN+SOC single point with band energies (60 atoms, 24 k-points, with a search for the band edges over many further k-points): 55 s on 16 vCPUs (Intel Xeon).", "Together these used 53 vCPU-minutes."]}}